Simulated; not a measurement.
{"formula": "SrIrO3", "space_group": "Pnma", "property": "dilute substitutional solute", "of": {"solute": "Al"}, "method": {"name": "r²SCAN supercell, relaxed in a fixed cell and corrected for its strain", "program": "dft", "known_error": "In pure non-magnetic metals, plain r²SCAN missed 22 measured heats of solution by 0.13 eV on average and up to 0.5, 32 changes of volume by 0.6 Å³ and up to 3.8, with transition metals' the worst, and 18 bindings with a vacancy by 0.07 eV and up to 0.2, and all three heats at saturation were 0.3 to 0.7 eV too high; no compound was checked; no magnet was checked in this functional."}, "notes": ["One atom of Al took the place of one of Ir or Sr or O in a ferromagnetic supercell of 80 atoms that repeats every 11.2 Å, and the atoms were relaxed in the fixed cell. Each of four unlike sites was calculated.", "An element's sites are numbered in the order in which the structure lists them.", "The values leave out spin–orbit coupling.", "The remaining notes are on the crystal's structure and ground state.", "A real form can lie above another if it is made at high pressure or temperature. DFT can also misrank two forms, as r²SCAN puts rutile above anatase, and hcp Co above bcc.", "Without a U, r²SCAN can turn an insulating oxide or halide with moments into a metal.", "r²SCAN can give a metal moments that are too large, or that the real one lacks, and can choose the wrong order."], "caution": "The crystal's structure or ground state is in some doubt; see the notes after the results.", "structure": {"cell": {"a": 5.594, "b": 7.883, "c": 5.581}, "sites": [["Sr", "4c", 0.0381, 0.25, 0.4932], ["Ir", "4a", 0, 0, 0], ["O", "4c", 0.4874, 0.25, 0.5751], ["O", "8d", 0.208, 0.5385, 0.7078]], "relaxed_in": "r²SCAN", "starting_structure": "a calculated one from the Materials Project"}, "values": {"replaces": "Ir", "heat_of_solution_from_its_element_eV": -6.51, "chemical_potential_of_the_replaced_atom_for_that_heat_from_its_element_eV": 0.0, "heat_of_solution_at_saturation_eV": -0.16, "change_of_volume_Å3_per_solute_atom": -8.2}, "ground_state": {"method": "r²SCAN", "program": "dft", "energy_above_hull_meV_per_atom": 50, "magnetic_order": "ferromagnetic"}, "notes_on_the_results": {"notes": ["Its heat of solution on Ir is −6.51 eV, counted from fcc Al (space group Fm-3m), so dissolving it gives off heat. By these energies the host lies above a mixture of other phases, and so can't grow in equilibrium. The conditions that those would set stand in for its growth, with a chemical potential, counted from the element at 0 K, of 0.00 eV for Ir. The heat would be −3.32 eV on Sr, 1.14 eV on O2 and 1.60 eV on O1. At saturation the heat on Ir is −0.16 eV, with chemical potentials, counted from the elements at 0 K, of −6.34 eV for Al and 0.00 eV for Ir, in equilibrium with elemental Ir, solid IrO₂ from the Materials Project, solid Sr₅Ir₃O₁₂ (structure by analogy) and solid Sr₂AlIrO₆ (structure by analogy). That heat depends on how stable solid Sr₅Ir₃O₁₂ and solid Sr₂AlIrO₆ really are, for which only a predicted structure was used. With little or no cost even then, it may dissolve far beyond the dilute limit, or form a compound that isn't listed. The host lies 39 meV per atom above its competing phases of other formulas, and is taken as level with them for the chemical potentials, which is a convention: setting them by the host and some of those phases could move a heat by many times that much.", "With the Al on Ir, relaxing moves the nearest atoms: 6 O by 0.08 Å inwards. The Al stays on the site, and as nearest neighbours has 6 O at 1.94 Å. By the cell's stress and the host's bulk modulus, each atom of Al would shrink the crystal by 8.2 Å³, or 66% of a mean atom's volume. For the fixed cell's strain, 0.03 eV has been taken off its energy there. For a large misfit, larger cells changed the heats by up to 0.2 eV in our three tests, and may change them by more. The Al has next to no moment. It changes the crystal's net moment by +0.25 μB.", "On Sr the Al would change the volume by −10.6 Å³, and has 9 O at 1.86 to 3.17 Å. On O2 it would change the volume by +15.4 Å³, ends 1.52 Å off the site, and has 3 O at 1.78 to 1.88 Å. On O1 it would change the volume by +11.3 Å³, ends 1.25 Å off the site, and has 3 O at 1.88 to 1.91 Å.", "No site between the atoms was calculated. Each cell was relaxed again after the Al had been pushed 0.3 Å off its place, so that no symmetry could hold it. That gained no more than 0.02 eV. A lower form may still have been missed. Zero-point motion and the entropy of vibrations are left out.", "The remaining notes are on the crystal's structure and ground state.", "The crystal lies 50 meV per atom above another structure of this formula, one built by analogy with a form of CaIrO₃, in space group Cmcm.", "The moments vanish in a run with spin–orbit coupling, so the magnetic order that is given may exist only without it."]}, "run_times": {"this_property": ["Choice of a supercell: 2 s on 16 vCPUs (AMD EPYC).", "r²SCAN single point (20 atoms, 576 k-points, spin-polarised): 1.7 min on 4 vCPUs (Intel Xeon 6975P-C).", "r²SCAN single point, 7 runs (spin-polarised): from 33 s (20 atoms, 576 k-points) to 12 min (80 atoms, 144 k-points) on 16 vCPUs, summing to 50 min.", "r²SCAN relaxation in a fixed cell, 13 runs (80 atoms, 16 k-points, spin-polarised): from 87 s (5 steps) to 8.6 min (23 steps) on 16 vCPUs (AMD EPYC), summing to 38 min.", "Together these used 24 vCPU-hours.", "Its runs, timed or not, include those on the perfect crystal, but not any shared ones behind its elements' energies and its competing phases."]}}